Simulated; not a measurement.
{"formula": "K2PuI4Cl2", "space_group": "C2/m", "property": "relaxed structure and formation energy", "method": {"name": "r²SCAN+rVV10", "program": "dft", "known_error": "On compounds of Pa to Cm in our tests, with or without rVV10, it missed over 50 measured formation enthalpies by 0.07 to 0.08 eV per atom and 147 volumes by 2.2% on average."}, "notes": ["A learned potential took the relaxation's first steps, and DFT finished it. No distortion of lower symmetry was looked for, except any that an order of spins or orbitals brings, so the crystal may be unstable against one.", "The values with spin–orbit coupling rest on a further run, with no atom moved and the spins started along c. All the others leave it out. With Pa to Cm we haven't tested the coupling's effect on the formation energy against measurement, and it can differ much between functionals and between programs.", "The hull is built from a list of measured and predicted phases of these elements, in the same method. Most of those were relaxed by a learned potential and then loosely by DFT, which in a few left the potential's cell as it was.", "In our tests the cohesive energies of Th to Cm missed by up to 1 eV per atom.", "The density takes Pu's mass number as 244.", "The formation energy is relative to bcc K, distorted δ-Pu (not its usual form, antiferromagnetic in r²SCAN+rVV10, unlike the real metal), solid I₂ and Cl₂ molecules.", "Our list of phases has no other structure of this formula, so none was compared.", "A partly filled 5f shell has several states in r²SCAN, and a calculation can end in one that is up to 0.1 eV per atom above the lowest, with another gap and another ranking of the magnetic orders.", "The moments on plutonium are the spins alone, without the orbital moment, which opposes the spin and is usually as large or larger. The real moments on plutonium, and their order, may be quite different, or they may vanish.", "Plutonium has no stable isotope, so this crystal is radioactive.", "Its gap is called direct or indirect in the zone of the magnetic cell, which is twice as large as the crystal's primitive cell and folds its bands. r²SCAN puts the filled 5f levels of plutonium too high and the empty ones too low, so the real gap may be much wider than r²SCAN's, as it was by 1.5 to 2 eV in our tests of three dioxides.", "r²SCAN+rVV10 can choose the wrong magnetic order, or give one to a crystal that really has none."], "values": {"formation_energy_eV_per_atom": -1.664, "energy_above_hull_meV_per_atom": 59, "cohesive_energy_eV_per_atom": 3.22, "band_gap_eV": 0.66, "gap_is_direct": false, "least_direct_gap_eV": 0.69, "density_g_per_cm3": 4.39, "volume_Å3_per_atom": 37.9, "magnetic_order": "antiferromagnetic", "kind_of_order_is_decided_in_this_method": true, "net_moment_μB_per_formula_unit": 0.0, "formation_energy_with_spin_orbit_eV_per_atom": -1.671, "band_gap_with_spin_orbit_eV": 0.8, "dimensions_of_bonding": 3, "is_polar": false, "nearest_neighbours_Å": {"Pu–Cl": 2.58, "Pu–I": 2.99, "K–Cl": 3.15}, "neighbours": {"K": "1 Cl at 3.15 Å and 8 I at 3.75 to 4.04 Å [2 more Cl at 4.08 Å]", "Pu": "2 Cl at 2.58 Å (180° apart) and 4 I at 2.99 Å [PuCl₂I₄ octahedron]", "I": "1 Pu at 2.99 Å and 4 K at 3.75 to 4.04 Å", "Cl": "1 Pu at 2.58 Å and 1 K at 3.15 Å"}, "lowest_mixture_of_other_formulas": [{"formula": "K2PuI5", "space_group": "Pnma", "share_of_atoms": 0.444, "formation_energy_eV_per_atom": -1.586, "structure_is_by_analogy": true}, {"formula": "KI3", "space_group": "Pnma", "share_of_atoms": 0.222, "formation_energy_eV_per_atom": -0.867, "structure_is_by_analogy": true}, {"formula": "K2PuCl5", "space_group": "Pnma", "share_of_atoms": 0.222, "formation_energy_eV_per_atom": -2.459, "structure_is_from": "the Materials Project"}, {"formula": "PuCl3", "space_group": "P6_3/m", "share_of_atoms": 0.111, "formation_energy_eV_per_atom": -2.514, "structure_is_from": "the Materials Project"}], "energy_above_that_mixture_meV_per_atom": 59}, "structure": {"cell": {"a": 13.215, "b": 8.122, "c": 8.2, "beta": 129.2}, "sites": [["K", "4i", 0.2513, 0, 0.7888], ["Pu", "2a", 0, 0, 0], ["I", "8j", 0.042, 0.2559, 0.2992], ["Cl", "4i", 0.243, 0, 0.1645]], "relaxed_in": "r²SCAN+rVV10", "before_relaxation": {"source": "a calculated one, made by putting other elements into a structure from the Materials Project or the Crystallography Open Database and relaxing it with the learned potential PET-OMat", "space_group": "C2/m", "cell": {"a": 13.861, "b": 8.41, "c": 8.218, "beta": 124.98}, "sites": [["K", "4i", 0.243, 0, 0.7529], ["Pu", "2a", 0, 0, 0], ["I", "8j", 0.0525, 0.2524, 0.2997], ["Cl", "4i", 0.2174, 0, 0.1152]]}}, "notes_on_the_results": {"notes": ["Spin–orbit coupling changes the gap by at most a third, and on average narrows the direct gaps by under a third of the least one, so the bands are taken not to be inverted by it."]}, "run_times": {"relaxation_and_ground_state": ["The learned potential PET-OMat, first guess at the structure, which DFT may not use (9 atoms): 7 s on 4 vCPUs (AMD EPYC).", "r²SCAN+rVV10 single point, 6 runs (9 atoms, spin-polarised): from 49 s (36 k-points, light settings) to 2.1 min (24 k-points) on 4 vCPUs (Intel Xeon), summing to 7.6 min.", "r²SCAN+rVV10 single point, 10 runs (spin-polarised): from 16 s (9 atoms, 60 k-points, light settings) to 63 s (18 atoms, 24 k-points, light settings) on 16 vCPUs, summing to 6.1 min.", "r²SCAN+rVV10 relaxation, 5 runs (spin-polarised): from 69 s (9 atoms, 5×5×5 k-mesh, 2 steps) to 2.7 min (9 atoms, 48 k-points, 11 steps) on 16 vCPUs, summing to 9.2 min.", "r²SCAN+rVV10 single point with band energies, 3 runs (18 atoms, spin-polarised): from 44 s (24 k-points, bands at 13 k-points) to 3.8 min (64 k-points, bands at 133 k-points) on 16 vCPUs, summing to 6.9 min.", "r²SCAN+rVV10+SOC single point with band energies, 2 runs (18 atoms, 24 k-points): 14 min (bands at 13 k-points) and 50 min (with a search for the band edges over many further k-points) on 16 vCPUs.", "Together these used 24 vCPU-hours."]}}